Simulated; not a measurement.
{"formula": "NiTc2O8", "space_group": "P-3m1", "property": "effective masses", "method": {"name": "r²SCAN+U+rVV10 without spin–orbit coupling or phonons, as the bare bands' conductivity masses, averaged over each edge's carriers at 300 K", "program": "The DFT code and BoltzTraP2 26.3.1"}, "notes": ["A carrier's mass is the harmonic mean over directions.", "The distance to the next band is the least at one k-point, among the states within 0.1 eV of the edge.", "A density-of-states mass is that of one band with both spins which would hold as many carriers.", "The moments are held in their order, which a real crystal may have lost at 300 K. Another order, even of nearly the same energy, can halve or double a heavy mass.", "These masses can depend strongly on the U, and with the same U two codes differed by a quarter in one of our tests. Real carriers in such a crystal may hop as small polarons, which are left out.", "The remaining notes are on the crystal's structure and ground state.", "In our tests on oxides of divalent Mn or Ni, the gap in r²SCAN with a U was mostly too narrow, by up to 1.8 eV.", "r²SCAN+U+rVV10 can choose the wrong magnetic order, or give one to a crystal that really has none."], "caution": "Some of these results are doubtful; see the notes after them.", "values": {"electron_mass_mₑ": 5.0, "electron_masses_by_direction_mₑ": {"in the ab plane": 5.8, "along c": 3.8}, "electron_density_of_states_mass_mₑ": 9.6, "effective_density_of_conduction_states_at_300_K_per_cm3": 7.4e+20, "conduction_bottom_at": "L", "distance_to_the_next_conduction_band_of_its_spin_eV": 0.0, "distance_to_the_conduction_bottom_of_the_other_spin_eV": 0.02, "hole_mass_mₑ": 5.3, "hole_masses_by_direction_mₑ": {"in the ab plane": 4.8, "along c": 6.6}, "hole_density_of_states_mass_mₑ": 6.4, "effective_density_of_valence_states_at_300_K_per_cm3": 4.1e+20, "valence_top_at": "L", "distance_to_the_next_valence_band_of_its_spin_eV": 0.0, "distance_to_the_valence_top_of_the_other_spin_eV": 0.08}, "structure": {"cell": {"a": 5.638, "c": 5.945}, "sites": [["Ni", "1a", 0, 0, 0], ["Tc", "2d", "1/3", "2/3", 0.2897], ["O", "2d", "1/3", "2/3", 0.5743], ["O", "6i", 0.1672, 0.8328, 0.1952]], "relaxed_in": "r²SCAN+U+rVV10 (U = 2.4 eV on Ni)", "starting_structure": "a guess, made by putting other elements into another crystal's structure, and relaxing or resizing it with learned potentials"}, "ground_state": {"method": "r²SCAN+U+rVV10", "program": "dft", "energy_above_hull_meV_per_atom": 0, "magnetic_order": "ferromagnetic", "kind_of_order_is_decided_in_this_method": false}, "notes_on_the_results": {"notes": ["The remaining notes are on the crystal's structure and ground state.", "The crystal's relaxation began in space group P-3 with 11 atoms in the primitive cell, and ended within 0.03 Å of the higher symmetry of space group P-3m1.", "The magnetic order is undecided, since the lowest states are too close to rank with confidence."], "on_the_method": {"known_error": "We have no test on magnets or on bands as narrow as its electrons' and holes', whose masses depend strongly on the functional and the U, and whose real carriers often hop as small polarons."}}, "run_times": {"this_property": ["r²SCAN+U+rVV10 single point with band energies, 5 runs (11 atoms, 392 k-points, spin-polarised): from 9 s (bands at 68 k-points) to 42 s (bands at 277 k-points) on 16 vCPUs, summing to 2.1 min.", "BoltzTraP2, band interpolation and Boltzmann transport (11 atoms, 19 bands, 468 irreducible k-points): 12 s on 4 vCPUs (AMD EPYC).", "Together these used 35 vCPU-minutes."]}}